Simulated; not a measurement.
{"formula": "Sc5Ir4Zn", "space_group": "P4/mmm", "property": "plasma frequency and Fermi velocity", "method": {"name": "r²SCAN", "program": "The DFT code and BoltzTraP2 26.3.1", "known_error": "In our tests on 28 metals, its plasma frequencies missed the measured ones by 13% in the median and were mostly too high, most of all in the magnets Fe and FeSn, at 1.7 and 2.6 times the measured."}, "notes": ["BoltzTraP2 interpolated the bands from 308 irreducible k-points. The sums over the Fermi surface are at 300 K, without spin–orbit coupling. The plasma frequency is Drude's, unscreened. All electrons are taken to have one mean free path λ, which isn't calculated. Correlations that make electrons heavier are left out."], "structure": {"cell": {"a": 3.199, "c": 16.519}, "sites": [["Sc", "1a", 0, 0, 0], ["Sc", "2g", 0, 0, 0.1964], ["Sc", "2g", 0, 0, 0.3932], ["Ir", "2h", 0.5, 0.5, 0.0985], ["Ir", "2h", 0.5, 0.5, 0.2967], ["Zn", "1d", 0.5, 0.5, 0.5]], "relaxed_in": "r²SCAN", "starting_structure": "a calculated one from the Alexandria database"}, "values": {"plasma_frequency_eV": 3.59, "rms_fermi_velocity_1e5_m_per_s": 6.21, "resistivity_times_mean_free_path_1e-16_ohm_m2": 25.8, "lowest_plasma_frequency_eV": 3.54, "highest_plasma_frequency_eV": 3.69, "resistivity_times_mean_free_path_along_best_axis_1e-16_ohm_m2": 25.6, "resistivity_times_mean_free_path_along_worst_axis_1e-16_ohm_m2": 26.1}, "ground_state": {"method": "r²SCAN", "program": "dft", "energy_above_hull_meV_per_atom": 2, "magnetic_order": "none"}, "notes_on_the_results": {"notes": ["The plasma frequency is 3.54 eV in the ab plane and 3.69 along c, with a root mean square of 3.59. On their own k-mesh, these sums have 0.22 states per eV and atom at the Fermi level.", "The resistivity times λ is 25.6 × 10⁻¹⁶ Ω m² in the ab plane and 26.1 along c, with a harmonic mean of 25.8."]}, "run_times": {"this_property": ["r²SCAN single point with band energies (10 atoms, 288 k-points, bands at 57 k-points): 18 s on 4 vCPUs (AMD EPYC).", "r²SCAN single point with band energies, 4 runs (10 atoms, 288 k-points): from 6 s (bands at 144 k-points) to 17 s (bands at 320 k-points) on 16 vCPUs (AMD EPYC), summing to 50 s.", "BoltzTraP2, band interpolation and Boltzmann transport, 3 runs (10 atoms): from 9 s (10 bands, 57 irreducible k-points) to 16 s (11 bands, 308 irreducible k-points) on 4 vCPUs (AMD EPYC), summing to 39 s.", "Together these used 17 vCPU-minutes."]}}